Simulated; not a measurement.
{"formula": "Ta4MoS8", "space_group": "P-3m1", "property": "orbital make-up of the electronic states", "method": {"name": "r²SCAN+rVV10, with Löwdin's projections of the states", "program": "our DFT code", "known_error": "In our tests on 61 crystals, our DFT code and VASP agreed within 0.05 eV on a centre and 1 point on a share nine times in ten, but another choice of orbitals often changes a share by 10 to 60% of itself, and typically moves a centre by 0.1 eV, or by 0.3 for an early metal's d and 0.7 for a metal's p."}, "notes": ["Our DFT code projects the states on free atoms' orbitals, made orthogonal by Löwdin's method, and our own script averages over energy, so counts and shares are approximate.", "The values leave out spin–orbit coupling."], "caution": "The crystal's structure or ground state is in some doubt; see the notes after the results.", "structure": {"cell": {"a": 3.304, "c": 24.713}, "sites": [["Ta", "2c", 0, 0, 0.1289], ["Ta", "2c", 0, 0, 0.3766], ["Mo", "1a", 0, 0, 0], ["S", "2d", "1/3", "2/3", 0.0646], ["S", "2d", "1/3", "2/3", 0.1918], ["S", "2d", "1/3", "2/3", 0.5603], ["S", "2d", "1/3", "2/3", 0.6866]], "relaxed_in": "r²SCAN+rVV10", "starting_structure": "a calculated one from the Materials Project"}, "values": {"filled_shells": null, "shares_at_the_fermi_level_percent": null}, "ground_state": {"method": "r²SCAN+rVV10", "program": "our DFT code", "energy_above_hull_meV_per_atom": 124, "magnetic_order": "ferromagnetic", "kind_of_order_is_decided_in_this_method": false}, "notes_on_the_results": {"notes": ["A run for this analysis departs from the ground state's: a moment differs by 0.16 μB. So one of the two isn't converged, or they are in different states. For that reason its figures, which follow, don't count as the crystal's values. Filled states per atom, of the shells that this analysis covers, with their centre, and in brackets their mean energies around the 10% and the 90% mark: Ta 5d, 3.9 electrons at −3.63 eV (−10.17 to −0.65); Mo 4d, 5.4 electrons at −3.23 eV (−8.53 to −0.46); S 3p, 4.4 electrons at −4.13 eV (−7.13 to −1.64). Energies are from the Fermi level, and states are counted down to −17 eV. A shell may have gaps between its marks, and a little weight in a distant band can pull either one far out.", "A run for this analysis departs from the ground state's: a moment differs by 0.16 μB. So one of the two isn't converged, or they are in different states. For that reason its figures, which follow, don't count as the crystal's values. States at the Fermi level, per eV and per atom of each element: Ta 5d 0.851, Mo 4d 1.077 and S 3p 0.126. So the states there are 58% Ta 5d, 18% Mo 4d, 17% S 3p and 6% in other orbitals. All the states, of both spins, per eV and atom: 0.449 at the Fermi level. Below it they average 0.376 over 0.3 eV and 0.438 over 1.5 eV, and above it 0.415 and 0.324. Within 1.5 eV of the Fermi level, and averaged over about 0.1 eV, that density is highest (0.71) at −1.15 eV. It is lowest (0.059) at the upper end of that range.", "The remaining notes are on the crystal's structure and ground state.", "The crystal lies 124 meV per atom above another structure of this formula, one built by analogy with a form of CrNb₄S₈, in space group P6_3/mmc.", "The magnetic order is undecided, since the lowest states are too close to rank with confidence. DFT often gives a metal weak moments that the real one lacks, so this one's may not be real.", "The Ta ions lie on a symmetry axis and, by a rough count from the net moment, may have their d level partly filled. Uniform strains that split it led to no clearly lower state, but no run started from a Jahn–Teller distortion that alternates from ion to ion. So r²SCAN+rVV10 could have missed a gap that needs such a distortion, or an order of the orbitals or charges."]}, "run_times": {"this_property": ["Our DFT code, r²SCAN+rVV10 single point with density of states, 3 runs (13 atoms, 1,587-point k-mesh for the density of states, spin-polarised): from 39 s (432 k-points) to 1.9 min (1,083 k-points) on 16 vCPUs, summing to 3.9 min."]}}